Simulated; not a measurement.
{"formula": "Rb3Ac2USe6", "space_group": "C2/m", "property": "relaxed structure and formation energy", "method": {"name": "r²SCAN+rVV10", "program": "dft", "known_error": "On compounds of Pa to Cm in our tests, with or without rVV10, it missed over 50 measured formation enthalpies by 0.07 to 0.08 eV per atom and 147 volumes by 2.2% on average."}, "notes": ["A learned potential took the relaxation's first steps, and DFT finished it. No distortion of lower symmetry was looked for, except any that an order of spins or orbitals brings, so the crystal may be unstable against one.", "The values with spin–orbit coupling rest on a further run, with no atom moved and the spins started along c. All the others leave it out. With Pa to Cm we haven't tested the coupling's effect on the formation energy against measurement, and it can differ much between functionals and between programs.", "The hull is built from a list of measured and predicted phases of these elements, in the same method. Most of those were relaxed by a learned potential and then loosely by DFT, which in a few left the potential's cell as it was.", "In our tests the cohesive energies of Th to Cm missed by up to 1 eV per atom.", "A label such as Rb1 counts that element's sites, in the structure's order.", "The formation energy is relative to bcc Rb, fcc Ac, α-U and trigonal Se.", "Our list of phases has no other structure of this formula, so none was compared.", "A partly filled 5f shell has several states in r²SCAN, and a calculation can end in one that is up to 0.1 eV per atom above the lowest, with another gap and another ranking of the magnetic orders.", "The moments on uranium are the spins alone, without the orbital moment, which opposes the spin and is usually as large or larger. The real moments on uranium, and their order, may be quite different, or they may vanish.", "Actinium and uranium have no stable isotopes, so this crystal is radioactive.", "Its two gaps alone don't show whether spin–orbit coupling has inverted the bands.", "With spin–orbit coupling a gap in r²SCAN+rVV10 is usually too narrow, unless the bands are inverted, so it needn't be nearer the real one than the gap without.", "r²SCAN+rVV10 can choose the wrong magnetic order, or give one to a crystal that really has none."], "caution": "Some of these results are doubtful; see the notes after them.", "structure": {"cell": {"a": 7.803, "b": 13.515, "c": 8.328, "beta": 108.22}, "sites": [["Rb", "2a", 0, 0, 0], ["Rb", "4g", 0, 0.3318, 0], ["Ac", "4h", 0, 0.1665, 0.5], ["U", "2d", 0, 0.5, 0.5], ["Se", "4i", 0.2477, 0, 0.7083], ["Se", "8j", 0.2304, 0.339, 0.7081]], "relaxed_in": "r²SCAN+rVV10", "before_relaxation": {"source": "a calculated one from the Alexandria database", "space_group": "C2/m", "cell": {"a": 7.836, "b": 13.572, "c": 8.453, "beta": 108.03}, "sites": [["Rb", "2a", 0, 0, 0], ["Rb", "4g", 0, 0.3318, 0], ["Ac", "4h", 0, 0.1665, 0.5], ["U", "2d", 0, 0.5, 0.5], ["Se", "4i", 0.2491, 0, 0.7044], ["Se", "8j", 0.2279, 0.3403, 0.7044]]}}, "values": {"formation_energy_eV_per_atom": -1.927, "energy_above_hull_meV_per_atom": 7, "cohesive_energy_eV_per_atom": 4.63, "band_gap_eV": 0.49, "gap_is_direct": false, "least_direct_gap_eV": 0.5, "density_g_per_cm3": 5.66, "volume_Å3_per_atom": 34.76, "magnetic_order": "ferromagnetic", "kind_of_order_is_decided_in_this_method": false, "net_moment_μB_per_formula_unit": 3.0, "formation_energy_with_spin_orbit_eV_per_atom": -1.913, "band_gap_with_spin_orbit_eV": 0.31, "dimensions_of_bonding": 3, "is_polar": false, "nearest_neighbours_Å": {"U–Se": 3.0, "Ac–Se": 3.12, "Rb–Se": 3.45}, "neighbours": {"Rb1": "6 Se (4 at 3.45 and 2 at 3.55 Å) [RbSe₆ octahedron, angles 78 to 102°]", "Rb2": "6 Se (2 at 3.45, 2 at 3.46 and 2 at 3.53 Å) [RbSe₆ octahedron, angles 78 to 100°]", "Ac": "6 Se at 3.12 Å [AcSe₆ octahedron, angles 83 to 95°]", "U": "6 Se at 3.00 Å [USe₆ octahedron]", "Se1": "1 U at 3.00 Å, 2 Ac at 3.12 Å and 3 Rb (2 at 3.46 and 1 at 3.55 Å)", "Se2": "1 U at 3.00 Å, 2 Ac at 3.12 Å and 3 Rb (2 at 3.45 and 1 at 3.53 Å)"}, "lowest_mixture_of_other_formulas": [{"formula": "RbAcSe2", "space_group": "R-3m", "share_of_atoms": 0.667, "formation_energy_eV_per_atom": -2.092, "structure_is_by_analogy": true}, {"formula": "RbUSe2", "space_group": "R-3m", "share_of_atoms": 0.333, "formation_energy_eV_per_atom": -1.616, "structure_is_from": "Alexandria"}], "energy_above_that_mixture_meV_per_atom": 7}, "notes_on_the_results": {"notes": ["Through its 6 Se, Ac shares edges with 3 Ac and 3 U. Through its 6 Se, U shares edges with 6 Ac. That count leaves out Rb.", "The magnetic order is undecided, since the lowest states are too close to rank with confidence.", "The gap depends on the order: in r²SCAN+rVV10 and on the same k-points, another state, with opposed spins and no net moment, has a gap that is 0.06 eV wider.", "The band gap is indirect, from a point near k = (0.64, 0, −0.52) to the zone-boundary point k = (0, 1, 0). Both edges of the gap belong to the majority spin. The least direct gap within one spin lies at the zone-boundary point k = (0, 1, 0). r²SCAN puts the filled 5f levels of uranium too high and the empty ones too low, so the real gap may be much wider than r²SCAN's. Here k is in the reciprocal axes of the conventional cell."]}, "run_times": {"relaxation_and_ground_state": ["The learned potential PET-OMat, first guess at the structure, which DFT may not use (12 atoms): 14 s on 4 vCPUs (AMD EPYC).", "r²SCAN+rVV10 single point, 2 runs (12 atoms): 66 s (45 k-points, light settings) and 3.4 min (3×3×3 k-mesh, spin-polarised) on 4 vCPUs (Intel Xeon).", "r²SCAN+rVV10 single point, 15 runs (spin-polarised): from 16 s (12 atoms, 48 k-points, light settings) to 19 min (48 atoms, 40 k-points) on 16 vCPUs, summing to 46 min.", "r²SCAN+rVV10 relaxation (12 atoms, 48 k-points, spin-polarised, 5 steps): 3.3 min on 16 vCPUs (Intel Xeon).", "r²SCAN+rVV10 single point with band energies, 4 runs (12 atoms, spin-polarised): from 25 s (30 k-points, bands at 15 k-points) to 3.5 min (160 k-points, bands at 119 k-points) on 16 vCPUs, summing to 6.5 min.", "r²SCAN+rVV10+SOC single point with band energies, 2 runs (12 atoms, 30 k-points): 6.5 min (bands at 15 k-points) and 48 min (with a search for the band edges over many further k-points) on 16 vCPUs.", "Together these used 30 vCPU-hours."]}}